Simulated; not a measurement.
{"formula": "YAsO4", "space_group": "P2_1/c", "property": "electric field gradients and quadrupole couplings", "method": {"name": "r²SCAN", "program": "dft", "known_error": "In our tests on 74 crystals, 83 quadrupole couplings of various elements lay typically 10% from the measured ones, and within 25% four times in five, though small ones can be far off."}, "notes": ["The gradients are for atoms at rest. Vzz is the tensor's principal value of largest size. A coupling is the size of eQVzz/h, for the isotope's tabulated quadrupole moment Q (Stone, IAEA, INDC(NDS)-0833, 2021). A site's number counts its element's sites in the structure's order.", "The remaining notes are on the crystal's structure and ground state.", "The gap in r²SCAN is typically 20 to 30% too narrow, by our tests."], "caution": "Some of these results are doubtful; see the notes after them.", "values": {"sites": {"Y": {"Vzz_1e21_V_per_m2": 7.86, "asymmetry": 0.27}, "As": {"Vzz_1e21_V_per_m2": -3.84, "asymmetry": 0.88, "Vzz_axis": "at 33° to its shortest bond (to O)", "isotope": "75As", "quadrupole_coupling_size_MHz": 28.9, "highest_NQR_line_MHz": 16.2}, "O1": {"Vzz_1e21_V_per_m2": 11.3, "asymmetry": 0.3, "isotope": "17O", "quadrupole_coupling_size_MHz": 6.98, "highest_NQR_line_MHz": 2.06}, "O2": {"Vzz_1e21_V_per_m2": 12.9, "asymmetry": 0.3, "isotope": "17O", "quadrupole_coupling_size_MHz": 8.01, "highest_NQR_line_MHz": 2.36}, "O3": {"Vzz_1e21_V_per_m2": 11.3, "asymmetry": 0.18, "isotope": "17O", "quadrupole_coupling_size_MHz": 6.98, "highest_NQR_line_MHz": 2.08}, "O4": {"Vzz_1e21_V_per_m2": 12.8, "asymmetry": 0.21, "isotope": "17O", "quadrupole_coupling_size_MHz": 7.95, "highest_NQR_line_MHz": 2.36}}}, "structure": {"cell": {"a": 6.625, "b": 6.94, "c": 8.077, "beta": 126.98}, "sites": [["Y", "4e", 0.1926, 0.1451, 0.2779], ["As", "4e", 0.3113, 0.6592, 0.199], ["O", "4e", 0.1138, 0.6501, 0.6017], ["O", "4e", 0.1611, 0.0067, 0.7416], ["O", "4e", 0.3561, 0.602, 0.0197], ["O", "4e", 0.3848, 0.2107, 0.1072]], "relaxed_in": "r²SCAN", "starting_structure": "a guess, made by putting other elements into another crystal's structure, and relaxing or resizing it with learned potentials"}, "ground_state": {"method": "r²SCAN", "program": "dft", "energy_above_hull_meV_per_atom": 54, "magnetic_order": "none"}, "notes_on_the_results": {"notes": ["By Löwdin's projections, As's p orbital along the axis of Vzz holds 0.67 electrons, and the two across it 0.67 each on average. These counts move charge from anions to cations, so they compare only between sites with like neighbours, and to about 0.03 electron. In our tests an imbalance of under 0.2 electron followed the gradient poorly.", "Where the asymmetry is near 1, Vzz's sign and axis say little.", "The remaining notes are on the crystal's structure and ground state.", "The crystal lies 54 meV per atom above another structure of this formula, one from the Materials Project in space group I4_1/amd."]}, "run_times": {"this_property": ["r²SCAN single point with electric field gradients (24 atoms, 144 k-points): 11 s on 16 vCPUs (AMD EPYC).", "r²SCAN single point (24 atoms, 144 k-points): 17 s on 16 vCPUs (AMD EPYC).", "Together these used 7.5 vCPU-minutes."]}}